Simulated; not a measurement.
{"formula": "CuInTe2", "space_group": "I-42d", "property": "sound speeds, the Debye temperature, and rough estimates of the thermal conductivity", "method": {"name": "Christoffel's equation for sound, starting from the crystal as relaxed in PBE", "program": "dft", "run_in": "PBE", "by_quantity": ["Debye temperature, longitudinal speed of sound, transverse speed of sound: PBE, from the elastic constants"], "in_general": "The elastic constants, from strained cells in the ground state's own method, give the speeds and the Debye temperature. Cahill's model gives the conductivity of a glass, and Slack's formula a rough one for the crystal, with no scattering calculated and the anharmonicity guessed from Poisson's ratio. In our test on 51 measured crystals, with r²SCAN's elastic constants, Slack's was typically off by a factor of 2.6, either way. The ground state's own program gives the stresses. Our own scripts fit the elastic constants to them, and apply the published formulas."}, "structure": {"cell": {"a": 6.294, "c": 12.632}, "sites": [["Cu", "4a", 0, 0, 0], ["In", "4b", 0, 0, 0.5], ["Te", "8d", 0.2147, 0.25, 0.125]], "relaxed_in": "PBE", "starting_structure": "a measured one from the Crystallography Open Database"}, "values": {"longitudinal_sound_speed_of_a_polycrystal_in_km/s": 3.46, "shear_sound_speed_of_a_polycrystal_in_km/s": 1.84, "Debye_mean_of_the_sound_speeds_in_km/s": 2.03, "highest_sound_speed_in_any_direction_in_km/s": 3.69, "lowest_sound_speed_in_any_direction_in_km/s": 1.44, "acoustic_impedance_of_a_polycrystal_in_MRayl": 19.9, "Debye_temperature_from_the_elastic_constants_in_K": 192, "least_lattice_thermal_conductivity_at_300_K_by_Cahill's_model_in_W/(m_K)": 0.39, "lattice_thermal_conductivity_at_300_K_by_Slack's_formula_in_W/(m_K)": null}, "notes_on_the_results": {"notes": ["Sound, from the elastic constants by the DFT code's PBE: in a polycrystal 3.46 km/s lengthwise and 1.84 in shear, from a bulk modulus of 42.8 GPa, a shear modulus of 19.5 GPa and a density of 5.75 g/cm³. Its acoustic impedance is 19.9 MRayl.", "The three waves' speeds in km/s are 3.20, 2.17 and 2.14 along a; 3.20, 2.14 and 2.14 along c. Over all directions they range from 1.44 to 3.69.", "Debye temperature: 192 K, from a mean speed of 2.03 km/s, which is over the single crystal's directions and weights the slowest waves most.", "Cahill's model gives 0.39 W/(m K) at 300 K for the conductivity that its lattice would have as a glass, which is roughly the least that it could have.", "In PBE it is a metal, whose electrons carry and scatter heat, so Slack's estimate is left out."]}, "run_times": {"this_calculation": ["PBE relaxation in a fixed cell for the elastic constants, 4 runs (8 atoms, 11×11×11 k-mesh): from 84 s to 5.6 min (both of those: 5 steps) on 16 vCPUs (Intel Xeon), summing to 13 min."]}}